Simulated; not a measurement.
{"formula": "Rh4InAs3", "space_group": "Imm2", "property": "Bader charges", "method": {"name": "r²SCAN, with Bader's analysis of the density", "program": "our DFT code", "known_error": "In our tests on over 100 crystals, our DFT code's and VASP's mean charges of an element differed by 0.01 e in the median, and by about 0.3 e at most, in perchlorates, where our DFT code's match a calculation with all the electrons."}, "notes": ["Sites are numbered by element in the order of the structure's list, and are given only where an element's atoms differ by 0.05 e or more.", "A Bader charge is not an oxidation state: in a salt it's usually smaller, and in an alloy it also counts how the atoms share the space.", "Our own script averages the atoms' charges, and gives any maximum of the density on a bond between two like atoms of a non-metal or metalloid to those atoms.", "Electrons between the atoms, as in an electride, count as an atom's unless the density has a maximum there."], "structure": {"cell": {"a": 3.626, "b": 11.418, "c": 6.341}, "sites": [["Rh", "4d", 0, 0.1287, 0], ["Rh", "4d", 0, 0.3621, 0.0969], ["In", "2a", 0, 0, 0.381], ["As", "2b", 0, 0.5, 0.3767], ["As", "4d", 0, 0.2846, 0.7255]], "relaxed_in": "r²SCAN", "starting_structure": "a calculated one, made by putting other elements into a structure from the Materials Project or the Crystallography Open Database and relaxing it with the learned potential PET-OMat"}, "values": {"mean_charges_e": {"Rh": -0.22, "In": 0.74, "As": 0.05}, "charges_of_unlike_sites_e": {"Rh1": -0.18, "Rh2": -0.26}, "mean_basin_volumes_Å3": {"Rh": 16.5, "In": 17.3, "As": 16.0}}, "ground_state": {"method": "r²SCAN", "program": "our DFT code", "energy_above_hull_meV_per_atom": 0, "magnetic_order": "none"}, "run_times": {"this_property": ["Our DFT code, r²SCAN single point with Bader charges (8 atoms, 768 k-points): 57 s on 4 vCPUs (AMD EPYC)."]}}